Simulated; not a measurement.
{"formula": "Rh2Pt", "space_group": "P-3m1", "property": "band gap", "method": {"name": "HSE06, without phonons or spin–orbit coupling", "program": "dft", "known_error": "In our tests HSE06 closed several narrow gaps, of up to 0.3 eV, and an optical one of 0.75 eV. A zero can also be false where the real crystal has a lower symmetry."}, "values": {"band_gap_eV": 0.0, "band_gap_with_spin_orbit_eV": null}, "structure": {"cell": {"a": 2.722, "c": 6.666}, "sites": [["Rh", "2d", "1/3", "2/3", 0.3404], ["Pt", "1a", 0, 0, 0]], "relaxed_in": "r²SCAN", "starting_structure": "a calculated one from the Alexandria database"}, "ground_state": {"method": "r²SCAN", "program": "dft", "energy_above_hull_meV_per_atom": 18, "band_gap_eV": 0.0, "band_gap_with_spin_orbit_eV": 0.0, "magnetic_order": "none"}, "notes_on_the_results": {"notes": ["HSE06 with spin–orbit coupling wasn't run, since so plain a metal would have no gap with it either.", "The remaining notes are on the crystal's structure and ground state.", "Another structure of this formula, one from OQMD in space group Pnma, lies 14 meV per atom below the crystal."]}, "run_times": {"this_property": ["HSE06 single point with band energies (3 atoms, 400 k-points, bands at 9 k-points): 13 s on 16 vCPUs (Intel Xeon)."]}}